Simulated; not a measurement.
{"formula": "Mg3ZnSe4", "space_group": "P-43m", "property": "self-trapping of a carrier as a small polaron", "of": {"carrier": "hole"}, "method": {"name": "r²SCAN+rVV10 supercell at one k-point, searched from several distortions in PBEsol, with the carrier's self-interaction avoided by taking its energy from an orbital of the distorted, neutral cell and its forces from a run with a twentieth of it, and corrected for the cell's size", "program": "VASP 6.6.1, with our DFT code for the permittivities, and pydefect 0.10.1 for the correction", "known_error": "In 34 cases in oxides and halides, of which only three were free holes, it agreed with measurement on whether a carrier traps itself."}, "notes": ["A starting distortion around a single atom was calculated for Se, and for no other element.", "The remaining notes are on the crystal's structure and ground state.", "The gap in r²SCAN+rVV10 is typically 20 to 30% too narrow, by our tests."], "structure": {"cell": {"a": 5.857}, "sites": [["Mg", "3c", 0, 0.5, 0.5], ["Zn", "1a", 0, 0, 0], ["Se", "4e", 0.2434, 0.2434, 0.2434]], "relaxed_in": "r²SCAN+rVV10", "starting_structure": "a calculated one from the Alexandria database"}, "values": {"trapping_energy_eV": 0.0}, "ground_state": {"method": "r²SCAN+rVV10", "program": "our DFT code", "energy_above_hull_meV_per_atom": 31, "magnetic_order": "none"}, "notes_on_the_results": {"notes": ["The supercell has 48 atoms, and its images lie 10.1 Å apart. In that cell, at one mean-value k-point, away from Γ, VASP relaxed three starting distortions with PBEsol, and then with r²SCAN+rVV10 the three lowest that stayed localised. In r²SCAN+rVV10, at that k-point, the undistorted cell's highest filled orbital is 89% on Se and 7% on Zn, counting only what lies within spheres about the atoms. The hole's level is the energy of the highest filled orbital of the distorted, neutral cell.", "A localised hole is only metastable, and costs 0.15 eV more than a free one at the valence-band top. So the trapping energy is given as 0. Its level lies 0.23 eV above that edge, and the distortion costs 0.38 eV.", "The carrier is shared by two Se, which close from 4.14 to 3.86 Å and hold 30% of its orbital each.", "These energies already include pydefect's correction for the cell's small size, mostly for the ions' polarisation beyond it. It lowers the hole's energy by 0.13 eV and deepens its level by 0.25 eV, but those parts depend on the supercell, and only the totals belong to the crystal. The correction uses a high-frequency permittivity of 4.7, and a static permittivity of 7.3."]}, "run_times": {"this_property": ["Our DFT code, r²SCAN single point, 2 runs (8 atoms): 7 s (54 k-points) and 27 s (256 k-points) on 4 vCPUs.", "Our DFT code, r²SCAN single point with band energies, 2 runs (8 atoms, 54 k-points): 4 s (bands at 2 k-points) and 9 s (bands at 19 k-points) on 4 vCPUs.", "Our DFT code, r²SCAN DFPT Γ-point phonons, permittivity and Born charges with their ground state (8 atoms, 5×5×5 k-mesh, further k-points of its own for the field's response): 71 s on 4 vCPUs (Intel Xeon 6975P-C).", "pydefect, finite-size charge corrections, 6 runs: 2 to 3 s each on 4 vCPUs (AMD EPYC), summing to 16 s."]}}